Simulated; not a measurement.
{"formula": "CuNiTe2", "space_group": "P-4m2", "property": "plasma frequency and Fermi velocity", "method": {"name": "r²SCAN+rVV10", "program": "The DFT code and BoltzTraP2 26.3.1", "known_error": "In our tests on 28 metals, its plasma frequencies missed the measured ones by 13% in the median and were mostly too high, most of all in the magnets Fe and FeSn, at 1.7 and 2.6 times the measured."}, "notes": ["BoltzTraP2 interpolated the bands from 224 irreducible k-points. The sums over the Fermi surface are at 300 K, without spin–orbit coupling. The plasma frequency is Drude's, unscreened. All electrons are taken to have one mean free path λ, which isn't calculated. Correlations that make electrons heavier are left out."], "values": {"plasma_frequency_eV": 4.9, "rms_fermi_velocity_1e5_m_per_s": 5.28, "resistivity_times_mean_free_path_1e-16_ohm_m2": 11.0, "lowest_plasma_frequency_eV": 4.36, "highest_plasma_frequency_eV": 5.15, "resistivity_times_mean_free_path_along_best_axis_1e-16_ohm_m2": 9.87, "resistivity_times_mean_free_path_along_worst_axis_1e-16_ohm_m2": 14.2}, "structure": {"cell": {"a": 3.773, "c": 6.035}, "sites": [["Cu", "1a", 0, 0, 0], ["Ni", "1b", 0.5, 0.5, 0], ["Te", "2g", 0, 0.5, 0.2818]], "relaxed_in": "r²SCAN+rVV10", "starting_structure": "a calculated one from the Alexandria database"}, "ground_state": {"method": "r²SCAN+rVV10", "program": "dft", "energy_above_hull_meV_per_atom": 96, "magnetic_order": "none"}, "notes_on_the_results": {"notes": ["The plasma frequency is 5.15 eV in the ab plane and 4.36 along c, with a root mean square of 4.90. On their own k-mesh, these sums have 0.71 states per eV and atom at the Fermi level.", "The resistivity times λ is 9.87 × 10⁻¹⁶ Ω m² in the ab plane and 14.2 along c, with a harmonic mean of 11.0."]}, "run_times": {"this_property": ["r²SCAN+rVV10 single point with band energies, 3 runs (4 atoms, 512 k-points): from 16 s (bands at 90 k-points) to 26 s (bands at 320 k-points) on 4 vCPUs (AMD EPYC), summing to 58 s.", "BoltzTraP2, band interpolation and Boltzmann transport, 2 runs (4 atoms, 4 bands): 4 s (90 irreducible k-points) and 5 s (224 irreducible k-points) on 4 vCPUs (AMD EPYC).", "Together these used 4.5 vCPU-minutes."]}}